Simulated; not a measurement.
{"formula": "W2CoPt", "space_group": "I4/mmm", "property": "altermagnetism and spin splitting", "method": {"name": "r²SCAN", "program": "dft", "known_error": "Its classing of a given order agreed with a second analysis for all 137 antiferromagnets in our tests, so it is as sure as the calculated order and structure."}, "notes": ["The values leave out spin–orbit coupling.", "The remaining notes are on the crystal's structure and ground state.", "r²SCAN puts the magnetic metals Cr, Fe and Co too low in energy beside many of their compounds, so one that has been made can seem unstable, most of all where that element is among its competing phases.", "r²SCAN can give a metal moments that are too large, or that the real one lacks, and can choose the wrong order."], "structure": {"cell": {"a": 3.786, "c": 7.968}, "sites": [["W", "4d", 0, 0.5, 0.25], ["Co", "2a", 0, 0, 0], ["Pt", "2b", 0, 0, 0.5]], "relaxed_in": "r²SCAN", "starting_structure": "a calculated one from the Alexandria database"}, "values": {"is_altermagnet": false, "largest_spin_moment_within_a_sphere_μB": 1.26}, "ground_state": {"method": "r²SCAN", "program": "dft", "energy_above_hull_meV_per_atom": 104, "magnetic_order": "antiferromagnetic"}, "notes_on_the_results": {"notes": ["In the calculated order, spins are parallel out to 3.79 Å, and opposed in all of the Co–Co pairs at 4.80 Å and in none at 5.35 Å. The real crystal's pattern can be another.", "It isn't an altermagnet, since a translation takes one spin's atoms to the other's, which makes the two spins' bands the same at every k-point. None of the orders that were searched is one."]}}